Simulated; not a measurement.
{"series": "Metals at charge +2 in organosilicate glass (SiCOH) with one methyl group to each Si", "what_changes": "the metal", "about": "These values are gathered from the members' own records, and the series may have further members that aren't given here. A pair of members is compared in the methods that have both. The methods disagree on it if two put it in opposite orders, each by more than any stated margin, and it's otherwise too close to tell if one is within that margin. Signs are counted likewise. A percentage is null where the mean size is within the margin. Agreement between methods doesn't show that they're right.", "quantities": [{"quantity": "the barrier to moving 10 Å from the lowest site, in eV", "methods_and_checks": ["Plane-wave PAW DFT, at Γ, as means over one to four periodic amorphous cells. The cells were quenched by a learned potential, or built by bond switching with an assumed chemistry and annealed by one, and then relaxed by DFT. r²SCAN found the structures. The other methods are single points at its lowest sites and its one or two highest tops, and may themselves prefer others. DD-PBE0 is PBE0 with 1/ε∞ of exact exchange. The guest is one added atom, and a charge is the whole cell's. The barriers missed their check, as singly charged ions' barriers in SiO₂ and As₂Se₃ were about a quarter too low, and most other films and charges are unchecked. Cells scatter by about 20%, and barriers over 2.8 eV are usually too high, as lower chains are missed."], "members": [{"member": "Mg", "note": "r²SCAN's cells give 2.69, 1.63 and 2.14.", "r²SCAN+rVV10": 2.17, "PBEsol": 2.02, "HSE06": 2.12, "DD-PBE0": 2.21}, {"member": "Ca", "note": "r²SCAN's cells give 2.25, 1.44 and 1.69. Some have doubts on their state or path.", "r²SCAN": 1.79, "r²SCAN+rVV10": 1.81, "PBEsol": 1.75, "HSE06": 1.79, "DD-PBE0": 1.85}, {"member": "Sr", "note": "Some have doubts on their state or path.", "r²SCAN": 1.57, "r²SCAN+rVV10": 1.58, "PBEsol": 1.62, "HSE06": 1.61, "DD-PBE0": 1.68}, {"member": "Ba", "note": "Some have doubts on their state or path.", "r²SCAN+rVV10": 1.36, "HSE06": 1.28}]}]}